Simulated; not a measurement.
{"reaction": "InBr3(C2H4) → InBr3 + C2H4", "what": "Loss of C2H4 from tribromo(ethylene)indium as a neutral molecule, in the gas", "ligands": {"C2H4": "ethylene"}, "about": "Each species is calculated as one uncharged molecule in vacuum, in its lowest form found, whatever its form in a real solid, liquid or vapour. Molecules are chosen to fill series, and some have never been made.", "series": ["Loss of C2H4 from MBr3(C2H4) as a neutral molecule, in the gas", "Loss of L from InBr3L as a neutral molecule, in the gas", "Loss of C2H4 from In(C2H4)Z3 as a neutral molecule, in the gas"], "method": {"program": "The DFT code, in Gaussian basis sets, with all electrons and scalar relativity (X2C).", "structures": "Shapes, conformers and spins were searched with the learned potential OrbMol-v2. The lowest few of each spin were then relaxed in PBE0-D3(BJ), which also gave the harmonic vibrations. That used x2c-TZVPPall on C and H, and the energies' basis on other atoms.", "energies": "Single points on those structures, each with a search for lower electronic states, in x2c-TZVPPall (quadruple zeta from K on) with added diffuse functions, and with no counterpoise correction. Open shells are unrestricted, and so is a singlet where that lowers it. Each species has the spin that is lowest in ωB97M-V, which is the main method. ωB97M(2) is a double hybrid.", "CCSD(T)": "On restricted Hartree–Fock orbitals, in x2c-TZVPPall, plus MP2's change on going to x2c-QZVPPall with added diffuse functions. Hf to Hg instead have cc-pwCVTZ-PP and cc-pwCVQZ-PP, with core potentials. The valence is correlated, with any shells just under it, and the rest is frozen. It isn't extrapolated to a complete basis.", "thermal_terms": "An ideal gas at 1 bar, of rigid rotors with PBE0-D3(BJ)'s unscaled harmonic vibrations. The entropy of modes under about 100 cm⁻¹ is damped by Grimme's formula. Only one conformer counts, so entropies and free energies of floppy molecules are rough. All the methods share these terms, and the spin–orbit shift.", "charges_and_bond_orders": "Intrinsic charges and spin populations come from the DFT code's own form of intrinsic atomic orbitals, and bond orders are Wiberg–Mayer indices in similar orbitals.", "spin_orbit_coupling": "Its shift is that of self-consistent two-component PBE0, in a triple-zeta basis with spin–orbit core potentials on heavy atoms. A light degenerate radical has its first-order lowering instead, and a free F, Cl or Br atom has its hydride's shift plus that lowering (an atom's from the DFT code's built-in PBE atom)."}, "check_against_measurements": "On 25 measured binding enthalpies of neutral ligands (mostly CO on transition metals, and amines and ethers on group 13), ωB97M-V is off by a mean of 13 kJ/mol (12%), and misses the marks that were set beforehand. Its changes between like molecules are 52% off, and 23 of the 27 clear ones have the right sign. The other methods' mean errors are PBE0-D3(BJ) 14% (a miss), r²SCAN-D4 17% (a miss), ωB97M(2) 27% (a miss), CCSD(T) 9.9% on 18. CCSD(T)'s leaves out 2 cases with a free Cu atom or opposed spins, withheld by a rule made after this check showed that such values can be far off.", "check_of_the_search": "Of 139 random reactions that were searched again, with 2.5 times the effort and other random starts, 0 of 263 species and 2 of 32 saddles came out over 4 kJ/mol lower. The largest fall in a barrier was 41 kJ/mol (13%). The reaction enthalpies moved by a mean of 0.1 kJ/mol (0.04%). That leaves out 1 whose repeat hadn't ended.", "products_less_reactants": {"enthalpy_at_298_K_kJ_per_mol": {"ωB97M-V": 48.7, "PBE0-D3(BJ)": 48.2, "r²SCAN-D4": 48.1, "ωB97M(2)": 48.5, "CCSD(T)": 47.1}, "agreement": "The 5 values agree on its sign. They span 2 kJ/mol, or 3% of ωB97M-V's.", "its_parts_kJ_per_mol": {"ωB97M-V electronic energy": 55.3, "spin–orbit shift": -0.4, "PBE0-D3(BJ) zero-point energy": -5.4, "heating to 298 K": -0.8}, "PBE0-D3(BJ)_entropy_at_298_K_J_per_mol_K": 127, "ωB97M-V_Gibbs_energy_at_1_bar_kJ_per_mol": {"298 K": 11, "500 K": -17, "700 K": -44}, "D3(BJ)_dispersion's_part_of_PBE0's_value_kJ_per_mol": 14.5}, "the_broken_bond_in_PBE0-D3(BJ)": {"ligand": "C2H4", "binds": "by 2 of its 2 possible donor atoms", "distances_Å": {"In–C": [2.758, 2.76]}, "sum_of_those_bonds'_orders": 0.27, "ligand's_intrinsic_charge_e": 0.16, "ligand's_Bader_charge_e": 0.11, "electronic_energy_to_part_the_unrelaxed_fragments_kJ_per_mol": 66, "their_relaxation_afterwards_kJ_per_mol": {"the rest": -10, "the ligand": -1}}, "ceilings_on_the_rate": {"method": "A rough ceiling, as no path was searched: the equilibrium constant, times the rate at which the two products would rejoin if every collision of hard spheres 5 Å across did so, and at most kT/h. A barrier to rejoining, a change of spin or the need to line up makes the real rate lower, perhaps by powers of ten. It's the forward rate alone, in the high-pressure limit, so a small molecule at a reactor's pressure can be far slower, and a surface far faster. The rates aren't checked against measurements, and an error of 10 kJ/mol changes one 8-fold at 300 °C. The methods share their entropies, whose error can be tenfold too, and isn't in the spread.", "200 °C": {"log10_of_the_rate_per_s": {"ωB97M-V": 11.4, "PBE0-D3(BJ)": 11.4, "r²SCAN-D4": 11.4, "ωB97M(2)": 11.4, "CCSD(T)": 11.5}, "spread_across_methods_in_powers_of_ten": 0.2, "in_ωB97M-V": {"set_by": "the products' parting", "ΔH_kJ_per_mol": 46, "log10_of_the_prefactor_of_exp(−ΔH/RT)_per_s": 16.4}}, "300 °C": {"log10_of_the_rate_per_s": {"ωB97M-V": 12.3, "PBE0-D3(BJ)": 12.3, "r²SCAN-D4": 12.3, "ωB97M(2)": 12.3, "CCSD(T)": 12.4}, "spread_across_methods_in_powers_of_ten": 0.1, "in_ωB97M-V": {"set_by": "the products' parting", "ΔH_kJ_per_mol": 45, "log10_of_the_prefactor_of_exp(−ΔH/RT)_per_s": 16.4}}, "400 °C": {"log10_of_the_rate_per_s": {"ωB97M-V": 13.0, "PBE0-D3(BJ)": 13.0, "r²SCAN-D4": 13.0, "ωB97M(2)": 13.0, "CCSD(T)": 13.1}, "spread_across_methods_in_powers_of_ten": 0.1, "in_ωB97M-V": {"set_by": "the products' parting", "ΔH_kJ_per_mol": 43, "log10_of_the_prefactor_of_exp(−ΔH/RT)_per_s": 16.3}}}, "species": [{"species": "InBr3(C2H4)", "name": "tribromo(ethylene)indium", "formula": "C2H4Br3In", "spin": "singlet", "starts_relaxed": {"by the learned potential": 40, "by DFT, until clearly higher": 1}, "in_PBE0-D3(BJ)": {"bonds_to_the_centre": [{"ligand": "Br", "count": 3, "distances_Å": {"In–Br": 2.462}, "bond_order": 0.91, "relaxed_force_constant_N_per_m": 175, "ligand's_intrinsic_charge_e": -0.32}, {"ligand": "C2H4", "count": 1, "binds": "by 2 of its 2 possible donor atoms", "distances_Å": {"In–C": [2.758, 2.76]}, "sum_of_those_bonds'_orders": 0.27, "ligand's_intrinsic_charge_e": 0.16}], "angles_degrees": {"Br–In–Br": [118, 119], "Br–In–C2H4": [94, 100]}, "centre's_charge_e": {"intrinsic": 0.79, "Bader": 1.44}, "dipole_moment_D": 3.79, "highest_filled_level_eV": -8.3, "orbital_gap_eV": 5.96, "zero_point_energy_kJ_per_mol": 145.4, "entropy_at_298_K_J_per_mol_K": 456, "strongest_harmonic_infrared_bands_[cm⁻¹,km/mol]": [[164, 9], [270, 80], [1044, 148], [1469, 15], [1660, 10]], "atoms_Å": "In 0.000 0.000 0.000; Br -2.079 -0.763 -1.076; Br 0.071 0.139 2.457; Br 1.504 1.479 -1.269; C 1.025 -2.552 0.236; C 1.508 -2.113 -0.932; H 0.044 -3.010 0.304; H 1.604 -2.489 1.150; H 2.497 -1.679 -1.011; H 0.934 -2.203 -1.848"}}, {"species": "InBr3", "name": "indium tribromide", "formula": "Br3In", "spin": "singlet", "starts_relaxed": {"by the learned potential": 16, "by DFT, until clearly higher": 3}, "in_PBE0-D3(BJ)": {"bonds_to_the_centre": [{"ligand": "Br", "count": 3, "distances_Å": {"In–Br": 2.436}, "bond_order": 0.98, "relaxed_force_constant_N_per_m": 194, "ligand's_intrinsic_charge_e": -0.27}], "angles_degrees": {"Br–In–Br": [120]}, "centre's_charge_e": {"intrinsic": 0.81, "Bader": 1.43}, "dipole_moment_D": 0.01, "highest_filled_level_eV": -8.71, "orbital_gap_eV": 5.73, "zero_point_energy_kJ_per_mol": 5.9, "entropy_at_298_K_J_per_mol_K": 365, "strongest_harmonic_infrared_bands_[cm⁻¹,km/mol]": [[285, 93]], "atoms_Å": "In 0.000 0.000 0.000; Br 0.646 -1.495 -1.812; Br -0.033 2.409 -0.359; Br -0.618 -0.919 2.170"}}, {"species": "C2H4", "name": "ethylene", "formula": "C2H4", "smiles": "C=C", "spin": "singlet"}], "run_times": ["search over shapes, conformers and spins, with the learned potential OrbMol-v2, 3 runs (4 to 10 atoms): 14 to 96 s each on 4 vCPUs (AMD EPYC).", "PBE0-D3(BJ) relaxations and vibrations, in the DFT code (10 atoms): 440 s on 8 vCPUs (AMD EPYC).", "single points in four functionals, with PBE0's charges and bond orders, in the DFT code (10 atoms): 153 s on 8 vCPUs (AMD EPYC).", "PBE0-D3(BJ) relaxations and vibrations, in the DFT code, 2 runs (4 to 6 atoms): 10 to 284 s each on 4 vCPUs (AMD EPYC).", "single points in four functionals, with PBE0's charges and bond orders, in the DFT code, 2 runs (4 to 6 atoms): 17 to 57 s each on 4 vCPUs (AMD EPYC).", "PBE0 single points without and with spin–orbit coupling, in the DFT code, 3 runs (4 to 10 atoms): 3 to 33 s each on 4 vCPUs (AMD EPYC).", "CCSD(T) in a triple-zeta basis, and MP2 in a quadruple-zeta one, in the DFT code, 2 runs (4 to 10 atoms): 29 to 221 s each on 16 vCPUs (AMD EPYC).", "CCSD(T) in a triple-zeta basis, and MP2 in a quadruple-zeta one, in the DFT code (6 atoms): 5 s on 4 vCPUs (AMD EPYC).", "PBE0-D3(BJ) single points of the two unrelaxed fragments, in the DFT code (4 atoms): 18 s on 4 vCPUs (AMD EPYC)."]}